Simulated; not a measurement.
{"formula": "Sc2Ni3B6", "space_group": "Cmmm", "property": "optical response and colour of a metal", "method": {"name": "r²SCAN", "program": "dft", "known_error": "In our tests on 21 metals, its reflectance near 633 nm missed the measured one by 4 percentage points in the median, but by 19 to 28 in copper, TiN and AuAl₂, and in an earlier test by 38 in VN."}, "notes": ["The spectrum is that of independent particles, without local fields or spin–orbit coupling. The free electrons' damping isn't calculated, but taken as 0.1 eV. The transitions between bands are smeared by 0.1 eV, and their lifetimes, which would smooth peaks and dips, are left out.", "A reflectance is a flat surface's at normal incidence, and the colour is that of its mirror reflection in daylight. They and ε are means over polarisations. The film is free-standing and has that mean ε, and the sunlight is AM1.5G. The sphere is far smaller than the wavelength, and a value for a range is a mean over photon energy.", "The lowest plasmon is taken as the first energy at which ε₁ rises through zero with an ε₂ under 2, or under 5 if that zero is sharp. The strongest peak of energy loss can lie far higher. Over 8 eV ε₁ often grazes zero, so the plasmon can be many eV wide, and another zero could have counted. Its energy hasn't been tested against measurement."], "values": {"unscreened_plasma_energy_of_free_electrons_eV": 3.56, "least_unscreened_plasma_energy_over_polarisations_eV": 2.92, "polarisation_of_plasmon_and_onset": "along b", "lowest_plasmon_eV": 9.95, "interband_onset_eV": null, "reflectance_percent": {"450 nm": 50, "550 nm": 53, "633 nm": 56, "650 nm": 57}, "permittivity_at_633_nm": {"ε1": -2.9, "ε2": 19}, "interband_ε2": {"0.5 eV": 51, "0.75 eV": 39, "1 eV": 34, "1.25 eV": 35, "1.5 eV": 30, "2 eV": 18, "3 eV": 11, "5 eV": 8.2}, "plasmonic_quality_−ε1/ε2_at_633_nm": 0.15, "colour_CIELAB": {"L*": 78, "a*": 1, "b*": 4, "C*": 4}, "sunlight_absorbed_by_an_opaque_piece_percent": 43, "daylight_through_a_10_nm_film_percent": 26, "width_of_hyperbolic_range_eV": 0.0, "absorption_of_a_small_sphere_in_water_um2_per_um3": {"400 to 700 nm": 18, "700 to 1350 nm": 4.6}, "mean_interband_ε2_from_800_to_2500_nm": 37}, "structure": {"cell": {"a": 7.477, "b": 8.464, "c": 3.331}, "sites": [["Sc", "4i", 0, 0.222, 0], ["Ni", "2c", 0.5, 0, 0.5], ["Ni", "4g", 0.2734, 0, 0], ["B", "4h", 0.1117, 0, 0.5], ["B", "8q", 0.2317, 0.3482, 0.5]], "relaxed_in": "r²SCAN", "starting_structure": "a calculated one, made by putting other elements into a structure from the Materials Project or the Crystallography Open Database and relaxing it with the learned potential PET-OMat"}, "ground_state": {"method": "r²SCAN", "program": "dft", "energy_above_hull_meV_per_atom": 10, "magnetic_order": "none"}, "notes_on_the_results": {"notes": ["The free electrons' plasma energy is 3.56 eV (2.9 along a, 3.9 along b and 3.8 along c). The plasmon is given for light polarised along b, where the crystal conducts best. That polarisation's ε₁ first rises through zero at 2.55 eV, but with an ε₂ of 13 that is too damped to count as a plasmon. The lowest zero that is sharp, or has little loss, is the plasmon at 9.95 eV.", "Up to 8 eV, the mean ε₂ of the transitions between bands has a local peak of 50 at 0.5 eV. For light polarised along b, the ε₂ of the transitions between bands is already over 1 at 0.3 eV, the lowest energy that is looked at, so no onset is given. A clear window, in which it stays under 1 just above the plasmon, is looked for only where the plasmon lies under 5 eV.", "At 633 nm, by axis, ε is −3.6 + 20i along a, −6.1 + 18i along b and 1.1 + 19i along c. Depending on the polarisation, it reflects 57% along a, 60% along b and 52% along c, a contrast of 8 points.", "The absorption of a small sphere of it in water has no strong, clear peak between 0.5 and 5 eV, but rises to 56 μm² per μm³ by 5 eV. The sphere's plasmon needs ε₁ near −3.5 and a small ε₂.", "From 1.69 eV to 3.76 eV, ε₁ is negative for one polarisation and positive for another, and that is the widest of several such stretches. But to count as hyperbolic it has to be larger in size than ε₂ in both, and no such range is 0.05 eV wide. Within that stretch it comes nearest at 3.46 eV, where ε is 1.1 + 8.4i along a, −0.83 + 10i along b and −1.5 + 11i along c."]}, "run_times": {"this_property": ["r²SCAN single point with independent-particle optics (11 atoms, 576 k-points, 144-point k-mesh for the optics, 110 bands, k·p interpolation between the k-points): 61 s on 4 vCPUs (AMD EPYC)."]}}